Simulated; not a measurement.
{"formula": "Y2Ni3Ga6", "space_group": "P-62m", "property": "plasma frequency and Fermi velocity", "method": {"name": "r²SCAN", "program": "The DFT code and BoltzTraP2 26.3.1", "known_error": "In our tests on 28 metals, its plasma frequencies missed the measured ones by 13% in the median and were mostly too high, most of all in the magnets Fe and FeSn, at 1.7 and 2.6 times the measured."}, "notes": ["BoltzTraP2 interpolated the bands from 252 irreducible k-points. The sums over the Fermi surface are at 300 K, without spin–orbit coupling. The plasma frequency is Drude's, unscreened. All electrons are taken to have one mean free path λ, which isn't calculated. Correlations that make electrons heavier are left out."], "structure": {"cell": {"a": 7.359, "c": 3.98}, "sites": [["Y", "2c", "1/3", "2/3", 0], ["Ni", "3g", 0.3673, 0, 0.5], ["Ga", "3f", 0.2012, 0, 0], ["Ga", "3g", 0.6909, 0, 0.5]], "relaxed_in": "r²SCAN", "starting_structure": "a calculated one from the Alexandria database"}, "values": {"plasma_frequency_eV": 3.45, "rms_fermi_velocity_1e5_m_per_s": 3.92, "resistivity_times_mean_free_path_1e-16_ohm_m2": 17.9, "lowest_plasma_frequency_eV": 2.82, "highest_plasma_frequency_eV": 4.46, "resistivity_times_mean_free_path_along_best_axis_1e-16_ohm_m2": 11.1, "resistivity_times_mean_free_path_along_worst_axis_1e-16_ohm_m2": 25.8}, "ground_state": {"method": "r²SCAN", "program": "dft", "energy_above_hull_meV_per_atom": 88, "magnetic_order": "none"}, "notes_on_the_results": {"notes": ["The plasma frequency is 2.82 eV in the ab plane and 4.46 along c, with a root mean square of 3.45. On their own k-mesh, these sums have 0.50 states per eV and atom at the Fermi level.", "The resistivity times λ is 25.8 × 10⁻¹⁶ Ω m² in the ab plane and 11.1 along c, with a harmonic mean of 17.9."]}, "run_times": {"this_property": ["r²SCAN single point with band energies (11 atoms, 270 k-points, bands at 56 k-points): 43 s on 4 vCPUs (Intel Xeon).", "r²SCAN single point with band energies, 4 runs (11 atoms, 270 k-points): from 11 s (bands at 108 k-points) to 24 s (bands at 320 k-points) on 16 vCPUs (AMD EPYC), summing to 66 s.", "BoltzTraP2, band interpolation and Boltzmann transport, 3 runs (11 atoms, 8 bands): from 4 s (56 irreducible k-points) to 5 s (252 irreducible k-points) on 4 vCPUs (AMD EPYC), summing to 14 s.", "Together these used 21 vCPU-minutes."]}}